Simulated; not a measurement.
{"step": "NH2NH* → NH2* + NH*", "face": "Rh(100)", "about": "Part of a network of reactions for the thermal atomic layer deposition of Rh on itself. The slab was cut from the crystal at rev-vdW-DF2's lattice (a = 3.811 Å), and is 7.6 Å thick, with its lowest 60% of atoms held. In rev-vdW-DF2 its surface energy is 14% above that of the lowest face that was tried, (111). In rev-vdW-DF2's tests of this slab with Cl, CO and an adatom, a finer k-mesh than the energies' moved an energy of adsorption by up to 0.01 eV (0.6%), a wider cell (where the site was the same) by 0.007 eV (0.4%), and more held layers by 0.02 eV (1.1%), where the percentages are of those energies' mean size.", "method": "Plane-wave PAW DFT in our DFT code. rev-vdW-DF2 made the structures and vibrations, from starts that learned potentials proposed, and r²SCAN+rVV10, optB88-vdW and RPBE are single points on those structures. optB88-vdW is close kin to rev-vdW-DF2, so their agreement shows little, and RPBE has no dispersion, so it binds large fragments too weakly. A star marks what is adsorbed. Each fragment is alone in its cell on a clean face, where a film that grows is crowded and rough. Energies are electronic, with no zero-point energy unless they say so. The slab is Rh80, with its lowest 48 atoms held, in a cell of 1.16 nm² by 22.5 Å, with a dipole correction. Its k-mesh is 2×2 shifted for structures and 3×3 for energies, which are extrapolated from a Gaussian smearing of 0.2 eV. Each energy had a search for lower electronic states. rev-vdW-DF2's also tested for a magnet, and the other methods have spin only where it found one. Wavenumbers are with the slab held still, so by the reduced mass the stretch of a bond to one of its atoms is too low, by up to about half where that atom is much the lighter. Reactants and products are each at their lowest found, and apart, from runs that aren't among those timed here. Atoms count as bonded within 1.22 times the sum of their covalent radii plus 0.1 Å, and hollows of different stacking aren't told apart.", "search": "The learned potential PET-MAD began 18 scans and 40 guesses with the bonds half made, and refined the lowest, which it also tried at 24 other places. Another learned potential climbed from 32 copies of the lowest tops. DFT tried 1 of the lowest paths, and a lower one may exist. Moves between sites and conformers are taken to be faster than the step. One calculator jumped between all these structures, which is the likely cause of any warning on its trajectory's energy.", "known_errors": ["Against 15 barriers of small molecules on Ru, Rh, Ir and NiAl, derived from measurements (three are those of functionals that match molecular beams, one of them RPBE), the mean absolute error was 0.41 eV (46% of the mean size) in rev-vdW-DF2, 0.50 (55%) in r²SCAN+rVV10, 0.35 (39%) in optB88-vdW and 0.16 (18%) in RPBE. On average rev-vdW-DF2 put the 7 from the gas 0.56 eV (77%) too low, the 5 splittings on the surface 0.29 eV (31%) too low and the 3 recombinations 0.28 eV (22%) too high. In rev-vdW-DF2, 29 differences between them of over 0.2 eV (0.87 on average) were 58% off, and 86% had the right sign. So rev-vdW-DF2 missed our pass mark (0.2 eV and 25%, with differences under 50% off and 85% right in sign). RPBE met it. Trends between faces are barely tested. No measured case had a halogen, a precursor or a large ligand, or was on Mo or a silicide.", "A random 162 steps were searched again on PET-MAD alone, about three times as hard and from another seed. In rev-vdW-DF2 its top was over 0.1 eV lower (about 14% of a typical barrier) in 24, and that much higher in 11. Only 10 of the lower ones were converged saddles that lead to the products, and those were at most 0.5 eV lower.", "As a test of the program alone, VASP made r²SCAN+rVV10 single points on the same structures for 1099 steps of smaller fragments without spin. Its barriers differed from our DFT code's by a mean 0.004 eV (0.6% of their mean size), and by at most 0.03."], "outcome": "The top is a saddle that was converged on DFT's forces, with a negative curvature along its mode. DFT relaxations from its two sides gave the structures before and after it. Those could stop at 0.05 eV/Å, so either may be a shelf and no true minimum.", "top_above_the_reactants_eV": {"rev-vdW-DF2": 0.54, "r²SCAN+rVV10": 0.62, "optB88-vdW": 0.5, "RPBE": 0.51, "range": "0.12 eV, 22% of their mean size (0.12 eV without RPBE)"}, "reaction_energy_eV": {"rev-vdW-DF2": -1.63, "r²SCAN+rVV10": -1.77, "optB88-vdW": -1.62, "RPBE": -1.56, "range": "0.21 eV, 13% of their mean size (0.15 eV without RPBE)", "signs": "agree"}, "rates": {"about": "By transition-state theory, at kT/h over the highest in free energy of the top and the two sides, with no tunnelling, diffusion or count of equivalent paths. Where two fragments meet, a constant is per site, and is to be multiplied by both coverages. The adsorbate's atoms vibrate harmonically on a rigid slab, with imaginary modes and those under 50 cm⁻¹ raised to that, which understates the entropy of what is loosely bound.", "°C": [200, 300, 400], "forward": {"rev-vdW-DF2_zero_point_change_to_the_top_eV": -0.13, "rev-vdW-DF2_prefactor_over_the_top_at_300_°C_per_s": "1.6e+13", "log10_rate_constant_per_s": {"rev-vdW-DF2": [8.7, 9.6, 10.2], "r²SCAN+rVV10": [7.8, 8.9, 9.6], "optB88-vdW": [9.1, 9.9, 10.5], "RPBE": [9.0, 9.8, 10.4], "range": [1.3, 1.0, 0.9], "range_without_RPBE": [1.3, 1.0, 0.9]}}, "backward": {"rev-vdW-DF2_zero_point_change_to_the_top_eV": -0.05, "rev-vdW-DF2_prefactor_over_the_top_at_300_°C_per_s": "9.5e+12", "log10_rate_constant_per_s": {"rev-vdW-DF2": [-9.7, -5.7, -2.9], "r²SCAN+rVV10": [-12.0, -7.6, -4.5], "optB88-vdW": [-9.1, -5.2, -2.5], "RPBE": [-8.6, -4.8, -2.1], "range": [3.4, 2.8, 2.4], "range_without_RPBE": [2.9, 2.4, 2.0]}}}, "in_rev-vdW-DF2": {"apart": {"NH2NH*": "N to 2 Rh; N to 1 Rh", "NH2*": "N to 2 Rh", "NH*": "N to 4 Rh"}, "along_the_path": {"before": {"eV_against_the_top_on_the_structures_mesh": -0.53, "parting_N1–N3_Å": 1.46, "bonded": "N to 2 Rh; N to 1 Rh"}, "top": {"eV_against_the_top_on_the_structures_mesh": 0.0, "parting_N1–N3_Å": 2.05, "bonded": "N to 2 Rh; N to 1 Rh"}, "after": {"eV_against_the_top_on_the_structures_mesh": -2.16, "parting_N1–N3_Å": 4.13, "bonded": "N to 4 Rh; N to 2 Rh"}}, "at_the_top": {"bonds_to_the_slab_Å": {"N1–Rh(s)": [1.94, 1.94], "N3–Rh(s)": [2.01]}, "own_bonds_Å": {"N1–H2": 1.03, "N3–H4": 1.03, "N3–H5": 1.02}, "bader_charge_e": -0.45, "bader_charges_e": {"N1": -0.74, "H2": 0.38, "N3": -0.84, "H4": 0.37, "H5": 0.37}, "work_function_eV": {"clean": 5.37, "with_it": 4.67}, "d_band_centre_of_the_bonded_atoms_when_clean_eV": -1.69, "largest_move_of_a_slab_atom_Å": 0.15, "wavenumbers_cm-1": "316i 144 214 386 436 496 512 656 680 689 789 1440 3316 3332 3434", "structure_Å": "N1 0.00 0.00 1.45; H2 0.03 -0.40 2.40; N3 0.64 1.89 1.93; H4 -0.15 2.34 2.39; H5 1.37 1.66 2.61; Rh(s) -1.42 -0.20 0.15; Rh(s) 1.35 -0.27 0.08; Rh(s) 1.28 2.49 0.12"}}, "run_times": ["a search for a fragment's poses with the learned potential PET-MAD (85 atoms): 171 s on 16 vCPUs (Intel Xeon).", "a search for a step's saddles with the learned potential PET-MAD (85 atoms): 3,138 s on 16 vCPUs (Intel Xeon).", "rev-vdW-DF2 search for a saddle and its ends in our DFT code, with the learned potential PET-MAD choosing the steps (85 atoms): 597 s on 16 vCPUs (AMD EPYC).", "rev-vdW-DF2 relaxation of a slab in our DFT code (80 atoms): 67 s on 16 vCPUs (Intel Xeon).", "rev-vdW-DF2 single point on a slab in our DFT code, with a search for lower electronic states, 3 runs (80 to 85 atoms): 26 to 531 s each on 16 vCPUs (AMD EPYC).", "r²SCAN+rVV10 single point on a slab in our DFT code, with a search for lower electronic states, 2 runs (80 to 85 atoms): 151 to 309 s each on 16 vCPUs (AMD EPYC, Intel Xeon).", "optB88-vdW single point on a slab in our DFT code, with a search for lower electronic states, 2 runs (80 to 85 atoms): 58 to 98 s each on 16 vCPUs (AMD EPYC, Intel Xeon).", "RPBE single point on a slab in our DFT code, with a search for lower electronic states, 2 runs (80 to 85 atoms): 41 to 44 s each on 16 vCPUs (AMD EPYC, Intel Xeon).", "searches for saddles and their ends with a learned potential, and not DFT (85 atoms): 10 s on one shared H100.", "rev-vdW-DF2 force constants of an adsorbate by finite differences in our DFT code (85 atoms): 1,287 s on 16 vCPUs (Intel Xeon)."]}